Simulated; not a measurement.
{"formula": "La6SbSe3S2", "space_group": "C2/m", "property": "Mössbauer parameters", "of": {"nucleus": "121Sb"}, "method": {"name": "r²SCAN+rVV10", "program": "dft", "known_error": "In our tests its isomer shifts missed 16 measured ones by 0.5 mm/s on average, and its quadrupole couplings missed 83 measured ones of various elements, three of them Sb's, by 10% in the median."}, "notes": ["The parameters are for atoms at rest. Velocities are for the γ ray of 37.13 keV. The coupling is eQVzz, for the ground level's tabulated quadrupole moment Q of −543 mb (Stone, IAEA, INDC(NDS)-0833, 2021).", "The isomer shift is against InSb, from the density at the nucleus by a straight line that is fitted to the measured shifts of 16 sites. In our tests that line put InSb itself at +0.47 mm/s, and not at zero. How well it ranks similar crystals hasn't been tested.", "Spin–orbit coupling is left out, which can move the gradients at and beside Sb. In our tests it moved some heavy elements' by next to nothing, and Bi's in Bi₂Se₃ by over half."], "caution": "Some of these results are doubtful; see the notes after them.", "values": {"sites": {"Sb": {"isomer_shift_mm_per_s": 1.12, "quadrupole_coupling_mm_per_s": -0.49, "Vzz_1e21_V_per_m2": 1.11, "asymmetry": 0.15, "Vzz_axis": "along a"}}}, "structure": {"cell": {"a": 18.783, "b": 4.309, "c": 8.623, "beta": 103.5}, "sites": [["La", "4i", 0.1713, 0, 0.0976], ["La", "4i", 0.1707, 0, 0.5746], ["La", "4i", 0.494, 0, 0.7375], ["Sb", "2a", 0, 0, 0], ["Se", "2c", 0, 0, 0.5], ["Se", "4i", 0.3368, 0, 0.1688], ["S", "4i", 0.3315, 0, 0.6646]], "relaxed_in": "r²SCAN+rVV10", "starting_structure": "a calculated one from the Alexandria database"}, "ground_state": {"method": "r²SCAN+rVV10", "program": "dft", "energy_above_hull_meV_per_atom": 31, "magnetic_order": "none"}, "notes_on_the_results": {"notes": ["At Sb, a coarser mesh of k-points changes the quadrupole coupling by 0.07 mm/s.", "By Löwdin's projections, Sb's valence shell holds 1.47 s and 3.83 p electrons, of which the p orbital along the axis of Vzz holds 1.28 electrons, and the two across it 1.27 each on average. These counts move charge from anions to cations, so they compare only between sites with like neighbours, and to about 0.03 electron. In our tests an imbalance of under 0.2 electron followed the gradient poorly. In a few test crystals an s electron was worth about −19 mm/s of shift, and a p electron +1."]}, "run_times": {"this_property": ["r²SCAN+rVV10 single point with electric field gradients, 2 runs (12 atoms): 20 s (288 k-points) and 28 s (600 k-points) on 16 vCPUs (AMD EPYC).", "r²SCAN+rVV10 single point (12 atoms, 288 k-points): 30 s on 16 vCPUs (AMD EPYC).", "Together these used 21 vCPU-minutes."]}}